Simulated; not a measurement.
{"formula": "La2Hf2O7", "space_group": "Fd-3m", "property": "surface energy and band edges", "of": {"face": "(3 3 1)", "terminations": ["O, with O at 0.11 Å and La3HfO4 at 0.42 Å beneath it as cut", "2 O, with O at 0.45 Å beneath it as cut"]}, "method": {"name": "r²SCAN on a slab", "program": "dft"}, "notes": ["The cut parts a slightly buckled plane of atoms, and a face that ends in the whole plane can have very different values.", "The cut breaks 9.5 La–O (2.33 to 2.64 Å) and 7.1 Hf–O (2.09 Å) bonds per nm², for the two new faces together.", "The slab's two sides differ, so its energy and stress are their means, and any pair of numbers is in the order of the terminations.", "The slab is bare and stoichiometric. A learned potential (PET-OMat) chose its cut.", "The values leave out spin–orbit coupling.", "The remaining notes are on the crystal's structure and ground state.", "The gap in r²SCAN is typically 20 to 30% too narrow, by our tests."], "caution": "Some of these results are doubtful; see the notes after them.", "values": {"mean_surface_energy_J_per_m2": null, "ionisation_energy_eV": null, "electron_affinity_eV": null}, "structure": {"origin_choice": 2, "cell": {"a": 10.773}, "sites": [["La", "16c", 0, 0, 0], ["Hf", "16d", 0.5, 0.5, 0.5], ["O", "8a", 0.125, 0.125, 0.125], ["O", "48f", 0.42, 0.125, 0.125]], "relaxed_in": "r²SCAN", "starting_structure": "a calculated one from the Materials Project", "slab": {"atoms": 176, "thickness_A": 19.8, "surface_cell": {"a": 7.62, "b": 17.03, "gamma": 77.1}}}, "ground_state": {"method": "r²SCAN", "program": "dft", "energy_above_hull_meV_per_atom": 0, "magnetic_order": "none"}, "notes_on_the_results": {"notes": ["As cut, the slab has an electric field inside, from a polar cut or from charge that passes between its sides, and it wasn't relaxed. Another termination of this face needn't have one. Such a field tilts a slab's levels, and makes its energy depend on its thickness. So its figures are unreliable, and none is given as a value.", "The remaining notes are on the crystal's structure and ground state.", "Learned potentials relaxed some other structures of this formula and put them higher, and DFT didn't calculate them, so one may still be lower."], "on_the_method": {"known_error": "None applies, since it gives no value."}}, "run_times": {"this_property": ["The learned potential PET-OMat, first guess at the structure, which DFT may not use (22 atoms): 12 s on 4 vCPUs (Intel Xeon).", "The learned potential PET-OMat, screening and relaxations of candidate slabs, 6 runs: from 70 s (at most 128 atoms, 1 face) to 8.8 min (at most 200 atoms, 1 face) on 16 vCPUs, summing to 27 min.", "r²SCAN single point, 19 runs: from 14 s (22 atoms, 66 k-points) to 18 min (176 atoms, 24 k-points, cell with vacuum) on 16 vCPUs, summing to 65 min.", "r²SCAN single point, 4 runs (22 atoms): from 12 s (40 k-points) to 42 s (90 k-points) on 4 vCPUs (AMD EPYC), summing to 85 s.", "r²SCAN single point, 4 runs (176 atoms, cell with vacuum): from 12 min to 15 min (both of those: 30 k-points) on 32 vCPUs, summing to 53 min.", "r²SCAN relaxation in a fixed cell, 2 runs (6 k-points, cell with vacuum): 64 s (66 atoms, 6 steps) and 1.9 min (110 atoms, 7 steps) on 16 vCPUs (AMD EPYC).", "r²SCAN single point with band energies (110 atoms, 6 k-points, bands at 14 k-points, cell with vacuum): 3.2 min on 16 vCPUs (AMD EPYC).", "r²SCAN single point with band energies, 2 runs (22 atoms, bands at 1 k-point): 8 s (3×3×3 k-mesh) and 9 s (16 k-points) on 4 vCPUs (AMD EPYC).", "HSE06 single point with band energies (22 atoms, 16 k-points, bands at 1 k-point): 19 s on 16 vCPUs (Intel Xeon).", "HSE06 single point (66 atoms, 4 k-points, cell with vacuum): 2.4 h on 16 vCPUs (AMD EPYC).", "Together these used 94 vCPU-hours.", "These runs were for 8 cuts of its faces together."]}}